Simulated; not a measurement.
{"formula": "Rb2CuP", "space_group": "Cmcm", "property": "relaxed structure and formation energy", "method": {"name": "r²SCAN+rVV10", "program": "dft"}, "notes": ["A learned potential took the relaxation's first steps, and DFT finished it. No distortion of lower symmetry was looked for, except any that an order of spins or orbitals brings, so the crystal may be unstable against one.", "The hull is built from a list of measured and predicted phases of these elements, in the same method. Most of those were relaxed by a learned potential and then loosely by DFT, which in a few left the potential's cell as it was.", "In our tests the cohesive energies of 22 transition metals missed by 0.4 eV per atom on average, and a compound carries its elements' errors in proportion.", "The formation energy is relative to bcc Rb, fcc Cu and black P (measured enthalpies usually start from red P or else from white P, which lies higher).", "Our list of phases has no other structure of this formula, so none was compared.", "The gap in r²SCAN+rVV10 is typically 20 to 30% too narrow, by our tests."], "values": {"formation_energy_eV_per_atom": -0.396, "energy_above_hull_meV_per_atom": 0, "cohesive_energy_eV_per_atom": 2.73, "band_gap_eV": 1.29, "gap_is_direct": true, "least_direct_gap_eV": 1.29, "density_g_per_cm3": 3.88, "volume_Å3_per_atom": 28.42, "magnetic_order": "none", "dimensions_of_bonding": 3, "is_polar": false, "nearest_neighbours_Å": {"Cu–P": 2.22, "Rb–Rb": 3.45}, "neighbours": {"Rb": "7 Rb at 3.45 to 4.10 Å, 4 P (1 at 3.47, 2 at 3.56 and 1 at 3.60 Å) and 4 Cu (2 at 3.49 and 2 at 3.88 Å)", "Cu": "2 P at 2.22 Å (180° apart), 2 Cu at 2.96 Å and 8 Rb (4 at 3.49 and 4 at 3.88 Å)", "P": "2 Cu at 2.22 Å (83° apart) and 8 Rb (2 at 3.47, 4 at 3.56 and 2 at 3.60 Å)"}, "lowest_mixture_of_other_formulas": [{"formula": "Rb5CuP2", "space_group": "R-3m", "share_of_atoms": 0.5, "formation_energy_eV_per_atom": -0.36, "structure_is_from": "Alexandria"}, {"formula": "Rb3Cu3P2", "space_group": "R-3m", "share_of_atoms": 0.5, "formation_energy_eV_per_atom": -0.375, "structure_is_by_analogy": true}], "energy_above_that_mixture_meV_per_atom": -29}, "structure": {"cell": {"a": 10.296, "b": 7.468, "c": 5.913}, "sites": [["Rb", "8g", 0.1677, 0.354, 0.25], ["Cu", "4a", 0, 0, 0], ["P", "4c", 0, 0.7774, 0.25]], "relaxed_in": "r²SCAN+rVV10", "before_relaxation": {"source": "a calculated one, made by putting other elements into a structure from the Materials Project or the Crystallography Open Database and relaxing it with the learned potential PET-OMat", "space_group": "Cmcm", "cell": {"a": 10.446, "b": 7.498, "c": 6.124}, "sites": [["Rb", "8g", 0.1685, 0.3523, 0.25], ["Cu", "4a", 0, 0, 0], ["P", "4c", 0, 0.7803, 0.25]]}}, "notes_on_the_results": {"notes": ["The relaxed crystal is itself among the listed phases, one built by analogy with a form of K₂CuP.", "No moments survive from a start with parallel spins.", "The band gap is direct, at Γ."], "on_the_method": {"known_error": "On compounds with a large volume per atom in our tests, it missed measured formation enthalpies by 0.06 eV per atom and volumes by 1.7% on average. Its competing phases and elements may have used any of our builds. Put on one zero, their energies agreed within 0.13 meV per atom in nine of ten, but about one magnetic run in fifty ended in another state."}}, "run_times": {"relaxation_and_ground_state": ["The learned potential PET-MAD, first guess at the structure, which DFT may not use (8 atoms): 14 s on 4 vCPUs (AMD EPYC).", "r²SCAN+rVV10 single point, 2 runs (8 atoms): 12 s (160 k-points) and 15 s (36 k-points, spin-polarised) on 4 vCPUs (Intel Xeon).", "r²SCAN+rVV10 relaxation (8 atoms, 36 k-points, 6 steps): 14 s on 4 vCPUs (Intel Xeon).", "r²SCAN+rVV10 single point with band energies, 2 runs (8 atoms, 36 k-points): 9 s (bands at 4 k-points) and 20 s (bands at 70 k-points) on 4 vCPUs (Intel Xeon).", "Together these used 5.6 vCPU-minutes."]}}